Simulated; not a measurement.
{"formula": "ScHfRh2", "space_group": "P4/mmm", "property": "optical response and colour of a metal", "method": {"name": "r²SCAN", "program": "dft", "known_error": "In our tests on 21 metals, its reflectance near 633 nm missed the measured one by 4 percentage points in the median, but by 19 to 28 in copper, TiN and AuAl₂, and in an earlier test by 38 in VN."}, "notes": ["The spectrum is that of independent particles, without local fields or spin–orbit coupling. The free electrons' damping isn't calculated, but taken as 0.1 eV. The transitions between bands are smeared by 0.1 eV, and their lifetimes, which would smooth peaks and dips, are left out.", "A reflectance is a flat surface's at normal incidence, and the colour is that of its mirror reflection in daylight. They and ε are means over polarisations. The film is free-standing and has that mean ε, and the sunlight is AM1.5G. The sphere is far smaller than the wavelength, and a value for a range is a mean over photon energy. The dip is the lowest clear local minimum from 390 to 750 nm, and its place is only rough.", "The lowest plasmon is taken as the first energy at which ε₁ rises through zero with an ε₂ under 2, or under 5 if that zero is sharp. The strongest peak of energy loss can lie far higher. Over 8 eV ε₁ often grazes zero, so the plasmon can be many eV wide, and another zero could have counted. Its energy hasn't been tested against measurement."], "values": {"unscreened_plasma_energy_of_free_electrons_eV": 5.84, "least_unscreened_plasma_energy_over_polarisations_eV": 5.64, "polarisation_of_plasmon_and_onset": "none, as they are those of the mean ε", "lowest_plasmon_eV": 12.14, "interband_onset_eV": null, "reflectance_percent": {"450 nm": 31, "550 nm": 35, "633 nm": 49, "650 nm": 51}, "permittivity_at_633_nm": {"ε1": -2.5, "ε2": 9.9}, "dip_in_reflectance": {"wavelength_nm": 420, "reflectance_percent": 31}, "interband_ε2": {"0.5 eV": 50, "0.75 eV": 21, "1 eV": 10, "1.25 eV": 9.3, "1.5 eV": 11, "2 eV": 9.0, "3 eV": 7.4, "5 eV": 13}, "plasmonic_quality_−ε1/ε2_at_633_nm": 0.26, "colour_CIELAB": {"L*": 67, "a*": 9, "b*": 8, "C*": 12}, "sunlight_absorbed_by_an_opaque_piece_percent": 44, "daylight_through_a_10_nm_film_percent": 47, "width_of_hyperbolic_range_eV": 0.0, "absorption_of_a_small_sphere_in_water_um2_per_um3": {"400 to 700 nm": 19, "700 to 1350 nm": 8.5}, "mean_interband_ε2_from_800_to_2500_nm": 17}, "structure": {"cell": {"a": 3.221, "c": 6.552}, "sites": [["Sc", "1a", 0, 0, 0], ["Hf", "1b", 0, 0, 0.5], ["Rh", "2h", 0.5, 0.5, 0.2561]], "relaxed_in": "r²SCAN", "starting_structure": "a calculated one from the Alexandria database"}, "ground_state": {"method": "r²SCAN", "program": "dft", "energy_above_hull_meV_per_atom": 20, "magnetic_order": "none"}, "notes_on_the_results": {"notes": ["The free electrons' plasma energy is 5.84 eV (5.6 across c and 6.2 along c). The mean ε₁ first rises through zero at 2.17 eV, but with an ε₂ of 8.1 that is too damped to count as a plasmon. The lowest zero that is sharp, or has little loss, is the plasmon at 12.14 eV.", "Up to 8 eV, the mean ε₂ of the transitions between bands has local peaks of 12 at 1.7 eV and 23 at 4.3 eV. It is already over 1 at 0.3 eV, the lowest energy that is looked at, so no onset is given. A clear window, in which it stays under 1 just above the plasmon, is looked for only where the plasmon lies under 5 eV.", "Between 0.5 and 5 eV, a small sphere of it in water absorbs with its most prominent peak at 2.12 eV, where its cross-section for each volume is 24 μm² per μm³ and ε is −0.81 + 6.7i for the polarisation that absorbs most. By 5 eV that cross-section has risen further, to 40. The sphere's plasmon needs ε₁ near −3.5 and a small ε₂.", "From 4.40 eV to 4.50 eV, ε₁ is negative for one polarisation and positive for another. But to count as hyperbolic it has to be larger in size than ε₂ in both, and no such range is 0.05 eV wide. Within that stretch it comes nearest at 4.43 eV, where ε is −1.3 + 22i across c and 1.3 + 22i along c."]}, "run_times": {"this_property": ["r²SCAN single point with independent-particle optics (4 atoms, 968 k-points, 484-point k-mesh for the optics, 79 bands, k·p interpolation between the k-points): 48 s on 4 vCPUs (AMD EPYC)."]}}